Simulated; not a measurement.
{"series": "Guests making the same hops into vacancies of amorphous TiB₂, in which only the guest changes", "guest": "Mo", "host": "amorphous TiB₂", "what": "One Mo atom on a site of Ti, hopping into a vacancy of that site's element beside it. A real glass needn't diffuse by vacancies, which can close up, above all when it's warm.", "method": "Plane-wave PAW DFT in our DFT code, in neutral cells at the host's own lattice, with a Gaussian smearing of 0.1 eV and no vibrational terms. r²SCAN relaxed the atoms to about 0.025 eV/Å, and ran climbing-image elastic bands to 0.06, at the one k-point (¼, ¼, ¼) and without the program's default test that a top has only one unstable direction. Its energies are single points with a search for lower electronic states, on a shifted 2×2×2 mesh, with a smooth cutoff centred on 510 eV, and are extrapolated to no smearing. PBEsol and RPBE have the same structures, scaled to the host's volume in that functional, with no relaxation or search of their own, so a very low barrier can come out negative. They start from r²SCAN's state, or for a foreign guest from V to Ni afresh, with a moment on it.", "search": "The learned potential PET-MAD-S 1.6 tried 24 random vacancies, each with up to three of its nearest like atoms. 24 stayed open at both ends of a hop with a barrier, and each took its easiest such hop. r²SCAN ran 12 of them for the host's own atom, and these are among those that it confirmed. So they aren't a fair sample of all its sites, and probably favour that atom over a guest. A guest starts from that atom's band. The potential also relaxed three bowed paths for it, and r²SCAN ran the lowest that went another way, if that was about as low. Other neighbours' hops, and the vacancy's way back round the guest, weren't tried.", "definitions": "The substitution energy is that of exchanging a host atom for the guest, with both elements as reservoirs. It and the binding count from any lower state to which the host relaxed once its atom was put back (host_settled_by_eV). A vacancy's formation energy is against its own element too. The binding is positive where the guest makes the vacancy cheaper to form. The barrier is the path's top over its start. The activation over the host's own atom is the guest's barrier, less that atom's on the same hop and less the binding. An element's reference is its crystal, relaxed in each functional: body-centred cubic Mo; hexagonal close-packed Ti. A rate is (kT/h) exp(−barrier/kT), with that prefactor assumed, for a guest that is already at the start. It ignores the hop back, and so is no rate of diffusion. Neighbours lie within 0.45 Å of the sum of the two covalent radii. Charges and volumes are Bader's, and are null where the program warned of unstable basins at or beside the guest, and for Be, whose charges proved erratic. Moments are Hirshfeld's, and in a host that is otherwise no magnet a small one on the cell alone may be an artefact. atoms_near lists those within 3.6 Å of the guest, by their x, y and z from it in Å. band is at the one k-point, and gives each image's distance of the guest from its start in Å, and its energy in eV. Of the other bands, an unfinished one was usually stopped as too high, so its top is no saddle, and one to no well ends under 0.05 eV below its top. band's_warnings are the program's own codes. estimated_change_at_a_relaxed_volume_eV comes from the pressures and the bulk modulus, and isn't included in any value.", "lab_check": "This sort of host hasn't been checked. In metallic glasses, changes between guests in the main method's mean activation over the host's own atom missed those in measured activation energies of diffusion by 105% of their size.", "known_errors": "Sites differ, and one guest's barriers in one host scatter by a median 60% of their mean. A missed path leaves a barrier too high. Twice as many bowed paths from another seed moved 48 barriers by a mean of 0.000 eV (0.0% of their mean size). Going from the one k-point to the mesh moved 1309 barriers of voids and vacancies by a mean of 0.05 eV (5% of their mean size), and a 3×3×3 mesh then moved 16 voids' barriers by a mean of 0.02 eV (1% of their mean size). VASP's r²SCAN, on the same structures, differed from 23 barriers by a mean of 0.005 eV (0.5% of their mean size). The test of a top's order left 13 voids' barriers unchanged, 12 of them in metallic glasses. Three more, in trial cells of nitrides, gave no comparison, as the repeat found a lower start. No larger cell was tried.", "the_host": {"cells": "3 periodic cells with no surface, chosen from four or five for a low energy and no strong Bragg peak, though so small a cell can be partly ordered or demixed. Learned potentials quenched them from the melt (NEP89, under 1 GPa, at about 100 and 500 K/ps). The learned PET-MAD-S 1.6 annealed each briefly and kept whichever of 450 or more local disturbances, swaps of unlike atoms among them, lowered it, and r²SCAN relaxed it to about zero stress. Such a glass can still settle further, and a deposited film can be more porous, less pure or crystalline.", "atoms_in_a_cell": {"B": 80, "Ti": 40}, "in_r²SCAN_without_spin": {"density_g_cm3": 4.17, "one_cell's_rough_bulk_modulus_GPa": 210, "states_at_the_Fermi_level_per_eV_and_atom": 0.28, "mean_Bader_charges_e": {"B": -0.72, "Ti": 1.43}}}, "over_the_hops": {"on_Ti_sites": {"substitution_energy_eV": {"count": 4, "mean": {"r²SCAN": 1.08, "PBEsol": 0.96, "RPBE": 0.92}, "r²SCAN's_range": [0.99, 1.2], "r²SCAN's_standard_error": 0.04, "methods'_agreement_beyond_0.05_eV": {"on_each_member's_sign": {"agree": 4, "disagree": 0}, "on_each_pair's_order": {"agree": 4, "disagree": 0, "too_close_to_tell": 2}}}, "binding_to_the_vacancy_eV": {"count": 4, "mean": {"r²SCAN": 0.02, "PBEsol": 0.03, "RPBE": 0.01}, "r²SCAN's_range": [-0.02, 0.04], "r²SCAN's_standard_error": 0.01, "methods'_agreement_beyond_0.05_eV": {"on_each_member's_sign": {"agree": 0, "disagree": 0, "too_close_to_tell": 4}, "on_each_pair's_order": {"agree": 3, "disagree": 0, "too_close_to_tell": 3}}}, "barrier_eV": {"count": 4, "mean": {"r²SCAN": 2.45, "PBEsol": 2.43, "RPBE": 2.36}, "r²SCAN's_range": [2.95], "r²SCAN's_standard_error": 0.23, "methods'_agreement_beyond_0.05_eV": {"on_each_member's_sign": {"agree": 4, "disagree": 0}, "on_each_pair's_order": {"agree": 5, "disagree": 1}}}, "activation_over_the_host's_own_atom_eV": {"count": 4, "mean": {"r²SCAN": 0.72, "PBEsol": 0.67, "RPBE": 0.68}, "r²SCAN's_range": [0.99], "r²SCAN's_standard_error": 0.11, "methods'_agreement_beyond_0.05_eV": {"on_each_member's_sign": {"agree": 4, "disagree": 0}, "on_each_pair's_order": {"agree": 4, "disagree": 1, "too_close_to_tell": 1}}}}}, "hops": [{"hop": 1, "cell": 2, "between_sites_of": "Ti", "barrier_eV": {"r²SCAN": 2.72, "PBEsol": 2.66, "RPBE": 2.61}, "end_over_start_eV": {"r²SCAN": 0.44, "PBEsol": 0.41, "RPBE": 0.49}, "substitution_energy_eV": {"r²SCAN": 1.03, "PBEsol": 0.91, "RPBE": 0.87}, "binding_to_the_vacancy_eV": {"r²SCAN": 0.03, "PBEsol": 0.03, "RPBE": 0.02}, "activation_over_the_host's_own_atom_eV": {"r²SCAN": 0.99, "PBEsol": 0.92, "RPBE": 0.95}, "barrier_of_the_host's_own_atom_eV": {"r²SCAN": 1.7, "PBEsol": 1.71, "RPBE": 1.64}, "vacancy's_formation_energy_with_no_guest_eV": {"r²SCAN": 2.41, "PBEsol": 2.81, "RPBE": 2.27}, "log10_of_the_hop's_rate_per_s": {"100 °C": {"r²SCAN": -23.9, "PBEsol": -23.0, "RPBE": -22.4, "spread": 1.5}, "400 °C": {"r²SCAN": -7.2, "PBEsol": -6.8, "RPBE": -6.4, "spread": 0.8}}, "in_r²SCAN": {"with_no_vacancy": {"distance_from_the_site_Å": 0.1, "neighbours": {"B": {"count": 8, "shortest_Å": 2.23, "mean_Å": 2.32}, "Ti": {"count": 8, "shortest_Å": 2.68, "mean_Å": 3.07}}, "charge_e": 0.62, "volume_Å³": 14.2, "moment_μB": 0.0, "cell's_moment_μB": 0.4}, "at_the_start": {"neighbours": {"B": {"count": 9, "shortest_Å": 2.21, "mean_Å": 2.36}, "Ti": {"count": 6, "shortest_Å": 2.88, "mean_Å": 3.09}}, "charge_e": 0.83, "volume_Å³": 14.4, "moment_μB": 0.0}, "at_the_top": {"neighbours": {"B": {"count": 8, "shortest_Å": 2.14, "mean_Å": 2.36}, "Ti": {"count": 5, "shortest_Å": 2.69, "mean_Å": 3.06}}, "charge_e": 0.8, "volume_Å³": 14.3, "moment_μB": 0.0, "atoms_near": "B 0.15 0.75 -2.00; B 0.98 1.82 0.59; B -0.20 -0.92 -1.99; B 0.41 -1.74 1.31; B -0.51 2.11 -0.55; B 2.28 0.71 0.67; B -2.06 1.60 0.21; Ti -0.94 -2.45 -0.60; Ti 1.04 0.10 2.51; B 1.33 -2.48 -0.01; B -1.32 -2.10 1.63; Ti -0.74 2.36 1.90; B -2.74 -1.60 0.71; Ti -2.19 1.17 -2.17; B -3.31 0.22 -0.13; B 3.28 -0.19 -0.50; B -2.92 -1.07 -1.24; B 2.54 2.31 -0.05; B -1.80 -0.98 -2.81; Ti 2.84 -1.40 1.46; B -2.73 1.22 1.84; B 3.00 -1.85 -0.74"}, "moving_most_across_the_top": "the guest", "at_the_end": {"neighbours": {"B": {"count": 12, "shortest_Å": 2.25, "mean_Å": 2.43}, "Ti": {"count": 4, "shortest_Å": 2.59, "mean_Å": 2.89}}, "charge_e": 0.83, "volume_Å³": 13.1, "moment_μB": 0.0}, "jump_Å": 2.18, "neighbours_left_behind": 8, "other_atoms_that_moved_over_1_Å": ["B 1.3", "B 1.3"], "band": [[0.0, 0.0], [0.1, 0.21], [0.2, 0.28], [0.6, 1.51], [1.3, 2.7], [2.0, 1.54], [2.2, 1.02], [2.2, 0.59]], "moved_with_spin": false, "rise_in_the_cell's_pressure_from_start_to_top_GPa": 0.24, "estimated_change_at_a_relaxed_volume_eV": {"barrier": 0.01}}, "notes_on_the_results": {"doubts": ["At the end, a host atom lies over 1 Å from its place in the hop of the host's own atom."]}}, {"hop": 2, "cell": 2, "between_sites_of": "Ti", "barrier_eV": {"PBEsol": 1.98, "RPBE": 1.99}, "end_over_start_eV": {"r²SCAN": 0.53, "PBEsol": 0.52, "RPBE": 0.56}, "substitution_energy_eV": {"r²SCAN": 1.2, "PBEsol": 1.08, "RPBE": 1.03}, "binding_to_the_vacancy_eV": {"r²SCAN": 0.04, "PBEsol": 0.06, "RPBE": 0.03}, "activation_over_the_host's_own_atom_eV": {"PBEsol": 0.46, "RPBE": 0.47}, "barrier_of_the_host's_own_atom_eV": {"r²SCAN": 1.49, "PBEsol": 1.47, "RPBE": 1.5}, "vacancy's_formation_energy_with_no_guest_eV": {"r²SCAN": 3.32, "PBEsol": 3.61, "RPBE": 3.05}, "log10_of_the_hop's_rate_per_s": {"100 °C": {"r²SCAN": -14.2, "PBEsol": -13.9, "RPBE": -14.0, "spread": 0.3}, "400 °C": {"r²SCAN": -1.9, "PBEsol": -1.7, "RPBE": -1.7, "spread": 0.2}}, "in_r²SCAN": {"with_no_vacancy": {"distance_from_the_site_Å": 0.2, "neighbours": {"B": {"count": 9, "shortest_Å": 2.28, "mean_Å": 2.41}, "Ti": {"count": 7, "shortest_Å": 2.77, "mean_Å": 3.04}}, "charge_e": 0.62, "volume_Å³": 14.4, "moment_μB": 0.0, "cell's_moment_μB": 0.3}, "at_the_start": {"neighbours": {"B": {"count": 9, "shortest_Å": 2.29, "mean_Å": 2.4}, "Ti": {"count": 6, "shortest_Å": 2.69, "mean_Å": 3.05}}, "charge_e": 0.73, "volume_Å³": 14.2, "moment_μB": 0.0, "cell's_moment_μB": 0.5}, "at_the_top": {"neighbours": {"B": {"count": 7, "shortest_Å": 2.13, "mean_Å": 2.36}, "Ti": {"count": 6, "shortest_Å": 3.02, "mean_Å": 3.25}}, "charge_e": 0.82, "volume_Å³": 16.7, "moment_μB": 0.5, "cell's_moment_μB": 0.5, "moment's_size_in_each_method_μB": {"r²SCAN": 0.5, "PBEsol": 0.0, "RPBE": 0.0}}, "moving_most_across_the_top": "the guest", "at_the_end": {"neighbours": {"B": {"count": 10, "shortest_Å": 2.13, "mean_Å": 2.46}, "Ti": {"count": 5, "shortest_Å": 3.09, "mean_Å": 3.34}}, "charge_e": 0.92, "volume_Å³": 16.0, "moment_μB": 0.0}, "jump_Å": 3.12, "neighbours_left_behind": 10, "other_atoms_that_moved_over_1_Å": [], "band": [[0.0, 0.0], [0.1, 0.08], [0.3, 0.29], [1.0, 1.13], [1.4, 1.32], [1.8], [2.4, 1.21], [2.6, 0.76], [2.6, 0.59], [2.9, 0.73], [3.1, 0.47]], "moved_with_spin": false, "rise_in_the_cell's_pressure_from_start_to_top_GPa": -0.14, "estimated_change_at_a_relaxed_volume_eV": {"barrier": 0.0}}}, {"hop": 3, "cell": 3, "between_sites_of": "Ti", "barrier_eV": {"r²SCAN": 2.13, "PBEsol": 1.91, "RPBE": 1.99}, "end_over_start_eV": {"r²SCAN": -0.08, "PBEsol": -0.22, "RPBE": -0.1}, "substitution_energy_eV": {"r²SCAN": 1.1, "PBEsol": 0.96, "RPBE": 0.93}, "binding_to_the_vacancy_eV": {"r²SCAN": 0.04, "PBEsol": 0.05, "RPBE": 0.03}, "activation_over_the_host's_own_atom_eV": {"r²SCAN": 0.59, "PBEsol": 0.35, "RPBE": 0.5}, "barrier_of_the_host's_own_atom_eV": {"r²SCAN": 1.51, "PBEsol": 1.51, "RPBE": 1.46}, "vacancy's_formation_energy_with_no_guest_eV": {"r²SCAN": 3.97, "PBEsol": 4.35, "RPBE": 3.72}, "log10_of_the_hop's_rate_per_s": {"100 °C": {"r²SCAN": -15.9, "PBEsol": -12.9, "RPBE": -14.0, "spread": 3.0}, "400 °C": {"r²SCAN": -2.8, "PBEsol": -1.2, "RPBE": -1.7, "spread": 1.6}}, "in_r²SCAN": {"with_no_vacancy": {"distance_from_the_site_Å": 0.0, "neighbours": {"B": {"count": 9, "shortest_Å": 2.19, "mean_Å": 2.35}, "Ti": {"count": 8, "shortest_Å": 2.87, "mean_Å": 3.16}}, "charge_e": 0.84, "volume_Å³": 13.5, "moment_μB": 0.0}, "at_the_start": {"neighbours": {"B": {"count": 9, "shortest_Å": 2.17, "mean_Å": 2.35}, "Ti": {"count": 7, "shortest_Å": 2.83, "mean_Å": 3.19}}, "charge_e": 0.88, "volume_Å³": 13.8, "moment_μB": 0.0}, "at_the_top": {"neighbours": {"B": {"count": 10, "shortest_Å": 2.15, "mean_Å": 2.39}, "Ti": {"count": 3, "shortest_Å": 3.05, "mean_Å": 3.19}}, "charge_e": 0.88, "volume_Å³": 14.7, "moment_μB": 0.0, "atoms_near": "B -1.75 0.49 -1.15; B 1.59 -1.05 1.00; B 0.70 -1.09 -1.85; B -1.28 1.89 -0.02; B -0.35 0.30 -2.31; B -0.75 0.60 2.17; B -1.14 -1.15 -1.77; B 0.92 1.08 1.97; B 0.45 -2.16 1.58; B -0.99 -1.21 2.24; B 2.41 0.32 1.64; Ti -2.85 -0.40 1.01; Ti 2.85 -0.81 -0.84; B -2.04 1.77 1.54; B 1.77 2.48 1.34; B -2.30 -2.27 -1.04; Ti -1.05 2.49 -2.13"}, "moving_most_across_the_top": "the guest", "at_the_end": {"neighbours": {"B": {"count": 12, "shortest_Å": 2.32, "mean_Å": 2.45}, "Ti": {"count": 5, "shortest_Å": 2.79, "mean_Å": 3.02}}, "charge_e": 0.86, "volume_Å³": 13.3, "moment_μB": 0.0}, "jump_Å": 2.93, "neighbours_left_behind": 11, "other_atoms_that_moved_over_1_Å": [], "band": [[0.0, 0.0], [0.3, 0.67], [0.9, 0.92], [1.0, 0.93], [1.5, 1.98], [2.4, 0.97], [2.9, 0.11], [2.9, -0.16]], "moved_with_spin": false, "rise_in_the_cell's_pressure_from_start_to_top_GPa": -0.32, "estimated_change_at_a_relaxed_volume_eV": {"barrier": -0.01}}}, {"hop": 4, "cell": 3, "between_sites_of": "Ti", "barrier_eV": {"r²SCAN": 2.95, "PBEsol": 3.17, "RPBE": 2.85}, "end_over_start_eV": {"r²SCAN": 0.28, "PBEsol": 0.26, "RPBE": 0.28}, "substitution_energy_eV": {"r²SCAN": 0.99, "PBEsol": 0.87, "RPBE": 0.84}, "binding_to_the_vacancy_eV": {"r²SCAN": -0.02, "PBEsol": -0.03, "RPBE": -0.03}, "activation_over_the_host's_own_atom_eV": {"r²SCAN": 0.82, "PBEsol": 0.95, "RPBE": 0.8}, "barrier_of_the_host's_own_atom_eV": {"r²SCAN": 2.16, "PBEsol": 2.25, "RPBE": 2.08}, "vacancy's_formation_energy_with_no_guest_eV": {"r²SCAN": 3.67, "PBEsol": 3.9, "RPBE": 3.43}, "log10_of_the_hop's_rate_per_s": {"100 °C": {"r²SCAN": -27.0, "PBEsol": -30.0, "RPBE": -25.6, "spread": 4.4}, "400 °C": {"r²SCAN": -9.0, "PBEsol": -10.6, "RPBE": -8.2, "spread": 2.4}}, "in_r²SCAN": {"with_no_vacancy": {"distance_from_the_site_Å": 0.0, "neighbours": {"B": {"count": 8, "shortest_Å": 2.27, "mean_Å": 2.33}, "Ti": {"count": 8, "shortest_Å": 2.74, "mean_Å": 3.04}}, "charge_e": 0.62, "volume_Å³": 14.2, "moment_μB": 0.0}, "at_the_start": {"neighbours": {"B": {"count": 8, "shortest_Å": 2.24, "mean_Å": 2.33}, "Ti": {"count": 7, "shortest_Å": 2.75, "mean_Å": 3.06}}, "charge_e": 0.73, "volume_Å³": 14.5, "moment_μB": 0.0}, "at_the_top": {"neighbours": {"B": {"count": 9, "shortest_Å": 2.14, "mean_Å": 2.48}, "Ti": {"count": 4, "shortest_Å": 2.58, "mean_Å": 2.92}}, "charge_e": 0.79, "volume_Å³": 14.8, "moment_μB": 0.0, "atoms_near": "B -1.90 0.58 0.79; B 2.03 0.38 -0.85; B -1.72 0.77 -1.20; B -0.19 -1.91 1.15; B -1.55 2.04 0.16; Ti 2.11 -1.10 1.00; B 1.24 0.52 2.33; B 1.55 2.07 -0.78; B -0.38 -2.66 -0.29; B -1.44 -0.57 -2.30; Ti -1.03 -0.52 2.72; Ti 0.26 1.38 -2.72; Ti -2.66 -1.52 -0.13; B 0.07 -1.05 -3.15; B 0.41 3.21 -1.15; B -0.68 3.47 0.18; B -3.25 0.13 1.53"}, "moving_most_across_the_top": "the guest", "at_the_end": {"neighbours": {"B": {"count": 9, "shortest_Å": 2.2, "mean_Å": 2.35}, "Ti": {"count": 7, "shortest_Å": 2.82, "mean_Å": 3.2}}, "charge_e": 0.92, "volume_Å³": 14.0, "moment_μB": 0.0}, "jump_Å": 2.79, "neighbours_left_behind": 11, "other_atoms_that_moved_over_1_Å": [], "band": [[0.0, 0.0], [0.2, 0.58], [0.8, 2.14], [1.4, 3.03], [2.1, 2.1], [2.7, 0.66], [2.8, 0.4]], "moved_with_spin": false, "rise_in_the_cell's_pressure_from_start_to_top_GPa": 0.83, "estimated_change_at_a_relaxed_volume_eV": {"barrier": 0.01}}}], "run_times": ["r²SCAN relaxations and elastic bands in our DFT code, for a hop into a vacancy, 4 runs (119 atoms): 24 to 36 s each on one H200.", "searches for lower electronic states, and single points in r²SCAN, PBEsol and RPBE, in our DFT code, 10 runs (119 to 120 atoms): 23 to 74 s each on one H200.", "a search for paths on the learned potential PET-MAD-S 1.6, 4 runs (119 atoms): 617 to 1,394 s each on 4 vCPUs (AMD EPYC, Intel Xeon).", "r²SCAN relaxations and elastic bands in our DFT code, for a hop into a vacancy, 4 runs (119 atoms): 213 to 545 s each on 16 vCPUs (AMD EPYC, Intel Xeon).", "r²SCAN relaxations in our DFT code, of a guest on the host's site, 4 runs (120 atoms): 53 to 74 s each on 8 vCPUs (AMD EPYC).", "searches for lower electronic states, and single points in r²SCAN, PBEsol and RPBE, in our DFT code, 4 runs (120 atoms): 433 to 918 s each on 16 vCPUs (AMD EPYC).", "r²SCAN relaxation of an element's crystal in our DFT code, 2 runs (1 to 2 atoms): 9 to 12 s each on 8 vCPUs (AMD EPYC).", "PBEsol relaxation of an element's crystal in our DFT code, 2 runs (1 to 2 atoms): 7 to 8 s each on 8 vCPUs (AMD EPYC).", "RPBE relaxation of an element's crystal in our DFT code, 2 runs (1 to 2 atoms): 6 to 8 s each on 8 vCPUs (AMD EPYC).", "searches for lower electronic states, and single points in r²SCAN, PBEsol and RPBE, in our DFT code (120 atoms): 32 s on one H100."]}